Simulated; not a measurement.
{"formula": "LaAuOTe", "space_group": "Cmme", "property": "lattice thermal conductivity", "of": {"temperature_K": 300}, "method": {"name": "the phonons' Boltzmann equation with three-phonon, four-phonon and isotope scattering, and wave-like tunnelling between branches, on forces from r²SCAN", "program": "The DFT code, phono3py 4.13 and FourPhonon 1.3, with our own scripts for the force constants", "known_error": "In our tests near 300 K, some in PBEsol, crystals that were too anharmonic for this method or had imaginary modes came out at 0.3 to 4 times the measured value."}, "notes": ["The crystal is taken as perfectly ordered, and any mixing of its elements on one kind of site, as in a solid solution, would usually lower the conductivity, and greatly if their masses differ widely.", "Wavevectors q are in the reciprocal axes of the conventional cell.", "The values leave out spin–orbit coupling.", "The remaining notes are on the crystal's structure and ground state.", "With spin–orbit coupling a gap in r²SCAN is usually too narrow, so it needn't be nearer the real one than the gap without."], "caution": "Some of these results are doubtful; see the notes after them.", "values": {"conductivity_W_per_m_K": null}, "structure": {"cell": {"a": 5.969, "b": 6.017, "c": 10.331}, "sites": [["La", "4g", 0, 0.25, 0.3872], ["Au", "4e", 0.25, 0.25, 0], ["O", "4b", 0.25, 0, 0.5], ["Te", "4g", 0, 0.25, 0.7881]], "relaxed_in": "r²SCAN", "starting_structure": "a calculated one from the Open Quantum Materials Database"}, "ground_state": {"method": "r²SCAN", "program": "dft", "energy_above_hull_meV_per_atom": 51, "magnetic_order": "none"}, "notes_on_the_results": {"notes": ["The conductivity isn't settled, since at 300 K the calculated widths of its phonons are on average 9.2% of their frequencies, and we trust this perturbation theory only up to 8%. Without four-phonon scattering, whose calculated rates are unsure once they are so high, the mean width would be 3.7%. The fitted force constants give no imaginary phonon.", "The solution itself came to 1.52 W/(m K), as a mean over directions. That and the figures below may be far off, and count as no values. In our tests, crystals that were too anharmonic mostly came out at 0.4 to 0.9 times their measured conductivities, but CuI at 4 times. The force constants were fitted to the forces in 140 randomly displaced supercells, with Born charges found by perturbation theory with r²SCAN.", "By direction, the solution came to 1.88 W/(m K) along a, 2.14 along b and 0.54 along c.", "The heat capacity is 1.66 MJ/(m³ K). In displacements as large as classical thermal motion's, the cubic forces are 21% of the harmonic ones. The strongest bonds set that figure, which says little of a loosely held atom. Over all the modes, most of which carry little heat, the phonons' widths are on average 9.2% of their frequencies, and would be 3.7% without four-phonon scattering. Four-phonon collisions make 18% of the scattering of those that carry the heat.", "Half of the heat is carried by phonons below 86 cm⁻¹, and nine tenths below 339, in a spectrum that reaches 495 and whose widest gap runs from 201 to 245. Half is carried by free paths of over 4.1 nm, in modes that hold 5.5% of the heat capacity. Half is carried by phonons that are faster than 1.7 km/s, and half by those that live longer than 2.9 ps. These medians follow whichever modes still carry the heat, so more scattering can raise them. Those figures are of the mean over directions. In the worst one, half of the heat is carried by modes that hold 0.09% of the heat capacity, and the carriers' velocities have a median component that way of 1.3 km/s, and their lifetimes a median of 13 ps. In the best, those are 3.1%, 1.5 km/s and 2.9 ps.", "By frequency, in steps of 50 cm⁻¹ from zero, the shares of the heat are 38, 19, 8, 4, 0, 9, 14 and 3%, with 5% above 400. By branch, counted from the lowest at each wavevector, the first 6 carry 13, 15, 5, 3, 3 and 3%, and the other 18 together 58%.", "These are the 8 modes with the largest shares of the heat on this mesh of 1,210 wavevectors, each with its number of equivalent wavevectors, its frequency, speed and lifetime, and their joint share: branch 2 at q = (0, 1/11, 0), ×2, 10 cm⁻¹, 1.9 km/s, 210 ps, 3.2%; branch 1 at q = (1/11, 0, 0), ×2, 10 cm⁻¹, 1.8 km/s, 190 ps, 2.8%; branch 2 at q = (1/11, 0, 1/5), ×4, 13 cm⁻¹, 1.6 km/s, 89 ps, 2.1%; branch 1 at q = (0, 1/11, 0), ×2, 6 cm⁻¹, 1.4 km/s, 250 ps, 2.0%; branch 1 at q = (1/11, 1/11, 0), ×4, 13 cm⁻¹, 2.1 km/s, 53 ps, 1.9%; branch 1 at q = (0, 0, 1/5), ×2, 9 cm⁻¹, 1.3 km/s, 140 ps, 1.6%; branch 2 at q = (1/11, 0, 0), ×2, 12 cm⁻¹, 2.3 km/s, 54 ps, 1.3%; branch 2 at q = (0, 0, 1/5), ×2, 14 cm⁻¹, 2.0 km/s, 49 ps, 1.1%. The modes nearest Γ also stand for the longer waves that the mesh misses, so their shares, and those of the lowest frequencies, depend on the mesh. The four-phonon rates are sampled at random, so the lifetime and share of a mode that is scattered mostly that way can be far off.", "It would be 51% higher without four-phonon scattering, the same with one isotope of each element, and 3% lower by relaxation times, which treat every collision as resisting the flow. The rise without four-phonon scattering is more than those collisions' share suggests, partly since it rests on modes with little other scattering, which are sampled coarsely. Tunnelling between modes gives 7% of it, or 0.11 W/(m K), which is left out of the shares of the heat above. Our own correction for the longest sound waves, which phono3py's mesh samples poorly, gives 7% of the conductivity. In grains of 100 nm, whose walls scatter every phonon, it is 1.27 W/(m K), or 84% as much. That includes 0.11 W/(m K) of tunnelling, which was calculated again with the walls' scattering added to the modes' widths. Of the heat in those grains, tunnelling aside, half is carried below 101 cm⁻¹ and nine tenths below 348, and the lowest three branches carry 20%. With tunnelling, the conductivity within such a grain is 1.59 W/(m K) along a, 1.83 along b and 0.39 along c. Tunnelling isn't calculated again for the mean values without four-phonon scattering and with one isotope of each element, but is held at 0.11 W/(m K).", "By the fitted force constants, the lowest optical mode at Γ is 31 cm⁻¹, moving the atoms mostly along b, with 59% of its kinetic energy on Au, 25% on La and 14% on Te; and the lowest mode of the waves that double the cell, at q = (0, 0, 1/2), is 20 cm⁻¹, moving the atoms mostly along b, with 54% of its kinetic energy on La and 40% on Te. Under 40 cm⁻¹ the fit can be off by tens of cm⁻¹, and can hide a weak instability. A mode can be low because its atoms are heavy, so these shares needn't show which atom is held most loosely.", "At 300 K its phonons are strongly damped. Heat then also shifts their frequencies, which is left out, and can change the value by a third or more.", "A separate calculation of its harmonic spectrum, by frozen waves, found no imaginary mode at its own wavevectors.", "The remaining notes are on the crystal's structure and ground state.", "Without spin–orbit coupling, a narrow gap in r²SCAN of a compound of Sb, Te, Hg or Tl can be too wide as well as too narrow."]}, "run_times": {"this_property": ["Drawing of randomly displaced supercells: 1 s on 4 vCPUs (AMD EPYC).", "r²SCAN single point, 76 runs: from 10 s (32 atoms, 12 k-points) to 26 s (40 atoms, 18 k-points) on 16 vCPUs (AMD EPYC), summing to 20 min.", "r²SCAN single point, 68 runs: from 24 s (24 atoms, 12 k-points) to 42 s (32 atoms, 2×2×2 k-mesh) on 4 vCPUs (AMD EPYC), summing to 36 min.", "r²SCAN DFPT permittivity and Born charges with their ground state (8 atoms, 144 k-points, further k-points of its own for the field's response): 34 s on 16 vCPUs (AMD EPYC).", "phono3py and FourPhonon, phonon Boltzmann transport with three-phonon scattering and randomly sampled four-phonon processes, after a fit of force constants to given forces (8 atoms, 1,210 three-phonon q-points): 2.6 min on 16 vCPUs (AMD EPYC).", "Together these used 8.5 vCPU-hours."]}}